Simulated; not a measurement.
{"property": "binding energies and charge levels of a defect pair", "host": "wurtzite AlN", "formula": "AlN", "space_group": "P6_3mc", "defect": "Sc on a site of Al next to an interstitial H", "symbol": "Sc_Al–H_i", "method": "The defects' values and the gaps are calculated by DFT, and not measured. The main ones are the hybrid HSE06's, with PBE0's and r²SCAN's beside them where those were obtained. The program is the DFT code, a plane-wave PAW code, at 420 eV, with one mean-value k-point in each supercell. In every functional the cell is held at r²SCAN's lattice, and the host's sites and the distances between them are r²SCAN's. At each charge r²SCAN relaxed many starts in the small cell (sites, bonds made or broken, spins and random moves), and the best of those in the main cell. HSE06 then relaxed the best few at the charges that might be stable, with further starts where a carrier might settle on one atom. PBE0, whose gap is wider, relaxed HSE06's lowest states again. Charged cells have Kumagai and Oba's correction (Phys. Rev. B 89, 195205), by our own code, with the static permittivity. Band edges are the perfect crystal's in the same functional, a hybrid's from a coarse mesh plus r²SCAN's change to a fine one, and they aren't shifted to the measured gap. As a check of the size, r²SCAN's lowest structures were relaxed again in the large cell. There is no spin–orbit coupling, dispersion term or vibrational energy. Each run's spin is collinear and fixed. Open shells with no net spin were tried only on dangling bonds in a covalent crystal, or where some moments had turned over by themselves. Holes on separate anions were mostly tried only with parallel spins, so their net spin is undecided.", "known_error": "Against 60 measured levels of pairs, most of them in Si and none a deep one in an oxide, this method's HSE06 missed by 0.09 eV on average and by at most 0.42, so close levels or spins may be in the wrong order, and 14 of the 60 came out metastable or at or beyond a band's edge. Against 18 measured binding energies HSE06 missed by 0.21 eV on average and by at most 0.74, nearly always binding too strongly. Other functionals' values weren't checked against measurements. Levels in wide-gap oxides and nitrides are probably less sure, since they move with the share of exact exchange. The large cell moved about 95% of r²SCAN's levels and bindings by 0.09 eV or less, though it tends to move a layered host's further. Searching 61 defects again, with three times the random moves, found a lower state in HSE06 for 5 of them, by 0.2 to 0.5 eV, and at 7 of 183 stable charges.", "definitions": "The two parts are nearest neighbours of their kinds of site, and an interstitial lies beside its partner or on an atom beside it. A binding energy is the separate parts' energy less the pair's, so it's positive where they attract. At a fixed charge the parts share it in the cheapest way that their counted states allow, which may leave a hole (h⁺) or an electron (e⁻) to the crystal. At a given Fermi level each has its own stable charge, and electrons come and go at that level. A neutral defect is the lowest of its neutral state and its charged ones with their carriers given to the crystal, at the band's edge or self-trapped. Each charge has the lowest sites, shape and spin that were found for it, so a level may join states on unlike sites. Levels are thermodynamic. Stable charges, structures and unlabelled values are HSE06's. A level at or just beyond an edge is of a localised state, and may lie inside the real gap, above all where HSE06's is too narrow. Another functional's values are for the same charges, from its own valence band, and may lie outside its own gap. They're left out where no such state was obtained in it, or its lowest isn't counted. A state isn't counted if a carrier has over 30% of its weight spread on the far half of the atoms, so shallow, hydrogen-like levels are missing, and such a donor or acceptor shows as charged across the gap. Nor is one in which the host breaks down at an extreme charge, by joining its anions with more holes than the parts bring or by further atoms leaving their sites, though most that have a milder charge's shape do count, as do most pairs with v_O at +2. Such states weren't searched in full. A state's energy is its cell's less the perfect cell's, with its electrons exchanged at the valence band's top and no reservoir for its atoms. Its nearest atoms are in Å from its middle. An atom's moment is the spin in its share of the cell, which can be a neighbour's dangling bond's. A small v is a vacancy.", "notes_with_values_in_HSE06_unless_they_name_another_method": [], "band_gap_eV": {"HSE06": 5.6, "PBE0": 6.32, "r2SCAN": 4.88}, "binding_energies": {"at_fixed_charge": [{"reaction": "Sc_Al(0) + H_i(+1) → Sc_Al–H_i(+1)", "binding_eV": {"HSE06": 0.47, "PBE0": 0.46, "r2SCAN": 0.47, "r2SCAN_in_the_large_cell": 0.47}}, {"reaction": "Sc_Al(0) + H_i(-1) → Sc_Al–H_i(-1)", "binding_eV": {"HSE06": 0.52, "PBE0": 0.52, "r2SCAN": 0.52, "r2SCAN_in_the_large_cell": 0.52}}], "by_fermi_level_in_HSE06": [{"fermi_level": "the valence band's top", "reaction": "Sc_Al(0) + H_i(+1) → Sc_Al–H_i(+1)", "binding_eV": {"HSE06": 0.47}}, {"fermi_level": "mid-gap", "reaction": "Sc_Al(0) + H_i(+1) → Sc_Al–H_i(+1)", "binding_eV": {"HSE06": 0.47}}, {"fermi_level": "the conduction band's bottom", "reaction": "Sc_Al(0) + H_i(-1) → Sc_Al–H_i(-1)", "binding_eV": {"HSE06": 0.52}}], "between_neutral_defects_in_HSE06": {"binding_eV": {"HSE06": 0.2}, "with_their_carriers_in_the_crystal": []}}, "stable_charges_in_HSE06": [1, -1], "charge_transition_levels": [{"transition": "(+1/-1)", "above_valence_band_eV": {"HSE06": 3.21, "PBE0": 3.58, "r2SCAN": 2.59, "r2SCAN_in_the_large_cell": 2.59}, "below_conduction_band_in_HSE06_eV": 2.39}], "levels_of_metastable_charges_between": [{"transition": "(+1/0)", "above_valence_band_eV": {"HSE06": 4.34, "r2SCAN": 3.61}, "below_conduction_band_in_HSE06_eV": 1.26}, {"transition": "(0/-1)", "above_valence_band_eV": {"HSE06": 2.07, "r2SCAN": 1.57}, "below_conduction_band_in_HSE06_eV": 3.52}], "parts_alone": {"Sc_Al": {"stable_charges_in_HSE06": [0], "charge_transition_levels": [], "levels_at_or_just_beyond_an_edge_in_HSE06": [{"transition": "(0/-1)", "above_valence_band_eV": {"HSE06": 5.73, "PBE0": 6.12, "r2SCAN": 5.12, "r2SCAN_in_the_large_cell": 5.1}, "below_conduction_band_in_HSE06_eV": -0.14, "below_conduction_band_in_PBE0_eV": 0.21}]}, "H_i": {"stable_charges_in_HSE06": [1, -1], "charge_transition_levels": [{"transition": "(+1/-1)", "above_valence_band_eV": {"HSE06": 3.23, "PBE0": 3.61, "r2SCAN": 2.62, "r2SCAN_in_the_large_cell": 2.62}, "below_conduction_band_in_HSE06_eV": 2.37}], "levels_of_metastable_charges_between": [{"transition": "(+1/0)", "above_valence_band_eV": {"HSE06": 4.07, "r2SCAN": 3.36}, "below_conduction_band_in_HSE06_eV": 1.53}, {"transition": "(0/-1)", "above_valence_band_eV": {"HSE06": 2.39, "r2SCAN": 1.87}, "below_conduction_band_in_HSE06_eV": 3.2}]}}, "states": [{"method": "HSE06", "charge": 1, "stable_for_fermi_levels_eV": [0.0, 3.21], "net_spin_μB": 0, "structure": "One Sc lies on a 4-fold site of Al, with 4 N at 2.02 to 2.12 Å. One H lies between the sites, with 1 N at 1.03 Å. Those two atoms are 3.15 Å apart.", "energy_eV": {"HSE06": -1615.412}, "of_which_Kumagai_Oba_correction_eV": 0.304, "nearest_atoms": ["Sc 0.00 1.51 0.45", "H 0.00 -1.51 -0.45", "N 0.00 -0.53 -0.15", "N -1.66 2.53 -0.07", "N 1.66 2.53 -0.07", "Al 1.69 -1.18 0.62", "Al -1.69 -1.18 0.62", "N 0.00 1.56 2.51", "Al 0.00 -0.23 -2.12", "N 1.56 -2.93 -0.04", "N -1.56 -2.93 -0.04", "Al 0.00 -3.83 0.57", "Al 1.57 -2.93 -1.95", "Al -1.57 -2.93 -1.95"], "next_state_found": {"method": "HSE06", "higher_by_eV": {"HSE06": 0.52}, "net_spin_μB": 0, "structure": "One Sc lies 0.33 Å from a 4-fold site of Al, with 5 N at 1.99 to 2.63 Å and 1 H at 2.05 Å. One H lies between the sites, with 1 N at 1.03 Å. Those two atoms are 2.05 Å apart."}}, {"method": "HSE06", "charge": 0, "stable_for_fermi_levels_eV": null, "net_spin_μB": 1, "structure": "One H lies between the sites, with 2 Al at 2.01 Å, 1 Sc at 2.02 Å and 4 N at 2.09 to 2.33 Å. One Sc lies on a 4-fold site of Al, with 1 H at 2.02 Å and 4 N at 2.04 to 2.10 Å. Those two atoms are 2.02 Å apart. Its largest moments, in μB, are 0.52 on H.", "energy_eV": {"HSE06": -1611.07}, "of_which_Kumagai_Oba_correction_eV": 0}, {"method": "HSE06", "charge": -1, "stable_for_fermi_levels_eV": [3.21, 5.6], "net_spin_μB": 0, "structure": "One H lies between the sites, with 2 Al at 1.78 Å and 1 Sc at 1.83 Å. One Sc lies on a 4-fold site of Al, with 1 H at 1.83 Å and 4 N at 2.06 to 2.11 Å. Those two atoms are 1.83 Å apart.", "energy_eV": {"HSE06": -1608.996}, "of_which_Kumagai_Oba_correction_eV": 0.111, "nearest_atoms": ["H 0.74 0.43 0.32", "Sc -0.74 -0.43 -0.32", "Al 2.21 -0.41 -0.24", "Al 0.75 2.12 -0.24", "N 0.87 -1.52 -0.98", "N -0.87 1.52 -0.98", "N -0.84 -0.49 1.78", "N -2.50 -1.44 -0.91", "N 2.37 1.37 -0.93", "N 2.33 -0.49 1.68", "N 0.74 2.26 1.69", "Al 2.29 1.32 2.23", "Al 0.75 -1.36 2.24", "Al -0.81 1.33 2.25"], "next_state_found": {"method": "HSE06", "higher_by_eV": {"HSE06": 0.36}, "net_spin_μB": 0, "structure": "One H lies between the sites, with 3 Al at 1.81 to 1.89 Å. One Sc lies on a 4-fold site of Al, with 4 N at 2.04 to 2.11 Å and 1 H at 2.26 Å. Those two atoms are 2.26 Å apart."}}, {"method": "HSE06", "charge": -2, "stable_for_fermi_levels_eV": null, "net_spin_μB": 1, "structure": "One H lies between the sites, with 2 Al at 1.77 to 1.78 Å and 1 Sc at 1.86 Å. One Sc lies on a 4-fold site of Al, with 1 H at 1.86 Å and 4 N at 2.07 to 2.18 Å. Those two atoms are 1.86 Å apart. Its largest moments, in μB, are 0.34 on Sc.", "energy_eV": {"HSE06": -1602.753}, "of_which_Kumagai_Oba_correction_eV": 0.6}], "search": {"charges_tried": [-3, -2, -1, 0, 1, 2, 3], "r2SCAN_relaxations_in_the_small_cell": 395, "r2SCAN_relaxations_in_the_main_cell": 37, "HSE06_relaxations": 11}, "host_crystal": {"lattice": "relaxed in r²SCAN", "primitive_cell_Å": ["3.1066 0.0000 0.0000", "-1.5533 2.6904 0.0000", "0.0000 0.0000 4.9785"], "atoms_Å": ["Al 0.0000 1.7936 0.0010", "Al 1.5533 0.8968 2.4902", "N 0.0000 1.7936 1.9008", "N 1.5533 0.8968 4.3900"], "static_permittivity_in_r2SCAN_xx_yy_zz": [7.7, 7.7, 9.1], "supercells": {"small": {"atoms": 72, "nearest_image_Å": 9.6}, "main": {"atoms": 160, "nearest_image_Å": 12.4, "matrix": [[-4, 0, 0], [1, -2, 2], [2, 5, 0]], "k_point": [0.188, 0.145, 0.25]}, "large": {"atoms": 320, "nearest_image_Å": 15.9}}}, "run_times": ["search of many r²SCAN relaxations, four at a time, in the small cell, 10 runs (72 to 73 atoms): 426 to 1,237 s each on 16 vCPUs (AMD EPYC).", "r²SCAN relaxation, in the main cell, 38 runs: 26 to 133 s each on 8 vCPUs (AMD EPYC, Intel Xeon).", "HSE06 band edges, in the primitive cell (4 atoms): 8 s on 32 vCPUs (AMD EPYC).", "r²SCAN band edges, in the primitive cell, 2 runs (4 atoms): 6 to 10 s each on 32 vCPUs (AMD EPYC).", "HSE06 relaxation, in the main cell, 12 runs: 5 to 15 s each on one H100.", "r²SCAN relaxation, in the large cell: 29 s on 32 vCPUs (AMD EPYC).", "r²SCAN relaxation, in the large cell, 2 runs: 5 s each on one H100.", "PBE0 relaxation, in the main cell, 3 runs: 4 to 5 s each on one H100.", "PBE0 band edges, in the primitive cell (4 atoms): 9 s on 32 vCPUs (AMD EPYC)."]}